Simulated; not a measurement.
{"series": "Permittivity and gap: Ruddlesden–Popper Sr₅Ti₄O₁₃, as a (001) film under biaxial strain", "what_changes": "the strain", "about": "These values are gathered from the members' own records, and the series may have further members that aren't given here. A pair of members is compared in the methods that have both. The methods disagree on it if two put it in opposite orders, each by more than any stated margin, and it's otherwise too close to tell if one is within that margin. Signs are counted likewise. A percentage is null where the mean size is within the margin. Agreement between methods doesn't show that they're right.", "quantities": [{"quantity": "1000 over the static permittivity normal to the film", "methods_and_checks": ["DFT in VASP at 0 K, in small ordered cells, from structures that the learned potential PET-MAD proposed. Each functional has its own relaxations. A ferroelectric cell's permittivity is that of one frozen domain. So a dopant or strain that makes it more polar can lower it here, and yet raise it at room temperature, by bringing the Curie point nearer. No such permittivity has a check against measurements. Of the checks against measurements that bear on such cells, r²SCAN+rVV10 passed 2 and missed 3, as the members' records say."], "agreement": {"margin": 0.5, "all methods": {"on_each_pair's_order": {"agree": 36, "disagree": 0}}, "LDA against r²SCAN+rVV10": {"on_each_pair's_order": {"agree": 36, "disagree": 0}, "mean_difference": 1.6, "mean_absolute_difference_as_percent_of_the_mean_size": 7.6}}}, {"quantity": "1000 over the mean static permittivity"}, {"quantity": "the permittivity between fields of ±1 MV/cm normal to the film", "methods_and_checks": ["DFT in VASP at 0 K, in small ordered cells, from structures that the learned potential PET-MAD proposed. Each functional has its own relaxations. Of the checks against measurements that bear on such cells, r²SCAN+rVV10 passed none and missed 1, as the members' records say."], "agreement": {"margin": 2.4, "all methods": {"on_each_pair's_order": {"agree": 34, "disagree": 0, "too_close_to_tell": 2}}, "LDA against r²SCAN+rVV10": {"on_each_pair's_order": {"agree": 34, "disagree": 0, "too_close_to_tell": 2}, "mean_difference": -5.02, "mean_absolute_difference_as_percent_of_the_mean_size": 9.5}}}, {"quantity": "the gap, in eV", "methods_and_checks": ["DFT in VASP at 0 K, in small ordered cells, from structures that the learned potential PET-MAD proposed. Each functional has its own relaxations, but for the hybrids and any G₀W₀, which are on the r²SCAN+rVV10 structures. Of the checks against measurements that bear on such cells, HSE06 passed 1 and missed none, as the members' records say."], "agreement": {"margin": 0.02, "all methods": {"on_each_pair's_order": {"agree": 29, "disagree": 3, "too_close_to_tell": 4}}, "LDA against r²SCAN+rVV10": {"on_each_pair's_order": {"agree": 31, "disagree": 1, "too_close_to_tell": 4}, "mean_difference": -0.387, "mean_absolute_difference_as_percent_of_the_mean_size": 16.3}, "HSE06 against r²SCAN+rVV10": {"on_each_pair's_order": {"agree": 34, "disagree": 0, "too_close_to_tell": 2}, "mean_difference": 1.14, "mean_absolute_difference_as_percent_of_the_mean_size": 48.1}, "dielectric-dependent hybrid against r²SCAN+rVV10": {"on_each_pair's_order": {"agree": 32, "disagree": 0, "too_close_to_tell": 4}, "mean_difference": 1.18, "mean_absolute_difference_as_percent_of_the_mean_size": 49.9}}}]}